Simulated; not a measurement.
{"formula": "Ti5B6", "space_group": "Cmmm", "property": "surface energy and work function", "of": {"face": "(0 0 1)", "terminations": ["Ti2B4, with Ti3B2 at 1.63 Å beneath it as cut", "Ti3B2, with Ti2B4 at 1.63 Å beneath it as cut"]}, "method": {"name": "r²SCAN on a slab", "program": "dft", "known_error": "In our r²SCAN tests, work functions were 0.2 eV too low on average and up to 0.7 (37 faces of 16 crystals), and five elements' mean surface energies within 21% of measurement; compounds' are untested."}, "notes": ["The surface stress is rough: in our test on one face of a metal, it went from 0.8 to 1.9 N/m with the mesh and the thickness.", "The cut breaks 53.4 Ti–B (2.33 to 2.44 Å) and 26.7 Ti–Ti (2.86 to 3.26 Å) bonds per nm², for the two new faces together.", "The slab's two sides differ, so its energy and stress are their means, and any pair of numbers is in the order of the terminations.", "The slab is bare and stoichiometric. A learned potential (PET-OMat) chose its cut and starting positions, from which r²SCAN relaxed it, with its middle held. A reconstruction may have been missed, and no other thickness was tried."], "structure": {"cell": {"a": 3.037, "b": 22.204, "c": 3.265}, "sites": [["Ti", "2a", 0, 0, 0], ["Ti", "4i", 0, 0.3857, 0], ["Ti", "4j", 0, 0.1948, 0.5], ["B", "4i", 0, 0.2722, 0], ["B", "4j", 0, 0.0816, 0.5], ["B", "4j", 0, 0.4603, 0.5]], "relaxed_in": "r²SCAN", "starting_structure": "a calculated one, made by putting other elements into a structure from the Materials Project or the Crystallography Open Database and relaxing it with the learned potential PET-OMat", "slab": {"atoms": 44, "thickness_A": 13.1, "surface_cell": {"a": 3.04, "b": 11.21, "gamma": 97.8}}}, "values": {"mean_surface_energy_J_per_m2": 3.64, "work_function_eV": [4.36, 4.02], "mean_tensile_surface_stress_averaged_over_directions_N_per_m": 1.6, "outer_atoms_move_out_from_slab_middle_A": [{"Ti": -0.03, "B": {"least": -0.2, "greatest": -0.1}}, {"Ti": -0.06, "B": -0.18}]}, "ground_state": {"method": "r²SCAN", "program": "dft", "energy_above_hull_meV_per_atom": 3, "magnetic_order": "none"}, "run_times": {"this_property": ["The learned potential PET-OMat, first guess at the structure, which DFT may not use (11 atoms): 9 s on 4 vCPUs (AMD EPYC).", "The learned potential PET-OMat, screening and relaxations of candidate slabs, 3 runs (at most 112 atoms): from 52 s (1 face) to 7.2 min (15 faces) on 16 vCPUs (AMD EPYC), summing to 9.3 min.", "r²SCAN relaxation in a fixed cell (11 atoms, 144 k-points, cell with vacuum, 6 steps): 35 s on 4 vCPUs (Intel Xeon 6975P-C).", "r²SCAN relaxation in a fixed cell, 3 runs (cell with vacuum): from 68 s (44 atoms, 48 k-points, 5 steps) to 2.3 min (88 atoms, 24 k-points, 6 steps) on 16 vCPUs (Intel Xeon), summing to 5.6 min.", "r²SCAN single point, 4 runs (11 atoms): from 22 s (306 k-points, cell with vacuum) to 81 s (1,890 k-points) on 4 vCPUs, summing to 3.5 min.", "r²SCAN single point, 3 runs (cell with vacuum): from 97 s (44 atoms, 90 k-points) to 2.8 min (88 atoms, 54 k-points) on 16 vCPUs (Intel Xeon), summing to 6.6 min.", "r²SCAN single point (22 atoms, 1,134 k-points): 4 s on one H100 GPU.", "Together these used 6.0 vCPU-hours and 4 s of an H100.", "These runs were for 4 cuts of its faces together."]}}